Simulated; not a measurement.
{"formula": "NiPd2F9", "space_group": "P321", "property": "refractive index and optical absorption", "method": {"name": "r²SCAN+U by independent particles, moved to HSE06's gap, without excitons, local fields, phonons or spin–orbit coupling", "program": "dft", "known_error": "We have no test on magnets, and in our tests on 54 other crystals with direct gaps over 1.2 eV, it missed the refractive index measured below the gap by 3% on average."}, "notes": ["HSE06 can hold up moments and open a false gap in a compound that is really a metal, as many with one d electron or a mixed valence are.", "The onsets share the error of HSE06's gap. In our tests on 44 magnetic insulators of 3d metals, HSE06 missed the measured gap, mostly an edge of absorption, by 0.7 eV on average, and was usually too wide.", "The remaining notes are on the crystal's structure and ground state.", "r²SCAN+U can choose the wrong magnetic order, or give one to a crystal that really has none."], "caution": "Some of these results are doubtful; see the notes after them.", "structure": {"cell": {"a": 5.001, "c": 7.136}, "sites": [["Ni", "1a", 0, 0, 0], ["Pd", "2d", "1/3", "2/3", 0.3355], ["F", "3f", 0.6404, 0, 0.5], ["F", "6g", 0.0436, 0.3317, 0.1761]], "relaxed_in": "r²SCAN+U (U = 2.4 eV on Ni)", "starting_structure": "a calculated one, made by putting other elements into a structure from the Materials Project or the Crystallography Open Database and relaxing it with the learned potential PET-OMat"}, "values": {"refractive_index_at_long_wavelengths": 2.93, "electronic_permittivity": 8.9, "refractive_index_at_589_nm": 1.5, "refractive_index_at_589_nm_by_polarisation": {"across c": 1.42, "along c": 0.86}, "birefringence_at_long_wavelengths": 1.169, "birefringence_at_589_nm": 1.427, "abbe_number": null, "onset_of_direct_absorption_at_1_per_μm_eV": 0.72, "onset_above_band_gap_eV": 0.0, "onset_of_direct_absorption_at_10_per_μm_eV": 0.92, "direct_absorption_at_589_nm_per_μm": 20, "efficiency_of_an_ideal_solar_cell_0.5_μm_thick_by_direct_absorption_percent": 24.0}, "ground_state": {"method": "r²SCAN+U", "program": "dft", "energy_above_hull_meV_per_atom": 85, "magnetic_order": "ferrimagnetic"}, "notes_on_the_results": {"notes": ["Those differ slightly, which adds to the error of any difference between the runs, and can by itself fail a check.", "Every transition is moved up by 0.56 eV, which makes the least direct gap 0.72 eV, as in HSE06. That is also its band gap.", "The transition across r²SCAN+U's least direct gap, at L, is weak: its Kane energy 2|p|²/m is 0.05 eV, as a mean over polarisations (0.08 across c and 0.00 along c). No transition at that point up to 3.0 eV higher has a mean Kane energy of 1 eV.", "Some polarisation reaches 1 per μm at 0.72 eV, and at 0.85 eV all of them do, a spread of 0.14 eV.", "Up to 8 eV, the mean ε₂, smoothed by 0.1 eV, has peaks of 14 at 1.0 eV, 3.4 at 3.0 eV, 5.3 at 4.0 eV and 3.1 at 6.5 eV.", "Light of 589 nm lies above the direct gap, so the index there is the real part of a complex one, which we haven't tested and which can change fast with the wavelength. The mean index rises by 0.2904 from 656 to 486 nm, for an Abbe number of 1.7, which doesn't count, since the crystal absorbs at or near those wavelengths.", "The mean indices, the absorption, its onsets and the efficiency are from n and k averaged over the three principal polarisations, whose permittivities are the eigenvalues of the complex tensor. The electronic permittivity is the mean of those eigenvalues in the static limit, and so needn't be the mean index squared. At 589 nm the three polarisations have indices of 0.57, 1.96 and 1.97, and coefficients 4πk/λ of 51, 6.5 and 2.4 per μm. The calculated state has less symmetry than the space group, so the principal polarisations aren't those that the space group singles out, and this spectrum is that of one domain. A figure across c is from ε averaged over that plane. The onsets that are given for single polarisations are for linear ones, which needn't be these. Where the polarisations differ much, a real film or powder can be far from their mean, depending on its grains' size and orientation. For the first polarisation, ε₁ is negative, and a flat face would reflect 72% of the light, so the coefficient says how fast light dies away inside the crystal, and not how much of a beam is absorbed. Strong transitions at lower photon energies push at least one polarisation's ε₁ near or below zero there. Local fields and those transitions' lifetimes would move and weaken that resonance, so the values at this wavelength are only rough.", "Sunlight (AM1.5G) offers 59.8 mA/cm² above the band gap of 0.72 eV, of which a film 500 nm thick on a mirror, with no reflection at its front, absorbs 59.3. With only the radiative loss of a perfect absorber with that gap, a film's efficiency would be 24.0%. That is as uncertain as the absorption near the edge.", "The shift exceeds the gap that it corrects, so the strength of the absorption near the edge is uncertain. Where that absorption is strong, the index is uncertain too, even at long wavelengths. In a magnet one shift for all transitions is crude, and those within an ion's own shell, which colour many such crystals, are missing. Its magnetic order, with its orbitals, has less symmetry than the given structure, and so adds to any difference between polarisations. Domains, or warmth, would average that part out.", "The order of its spins splits polarisations that the given structure makes alike, so the spread of the onsets is unsure, and the birefringence may owe something to that order.", "The remaining notes are on the crystal's structure and ground state.", "A distortion to a lower symmetry strains the crystal by up to 1.4% and shifts atoms by up to 0.07 Å, which is averaged out in the structure that is given.", "The crystal has moments on Pd, which has no U, and in our tests on such compounds so narrow a gap in r²SCAN+U was typically a seventh of HSE06's."]}, "run_times": {"this_property": ["HSE06 single point with band energies, 3 runs (12 atoms, 64 k-points, spin-polarised): from 54 s (bands at 5 k-points) to 60 s (bands at 10 k-points) on 16 vCPUs (AMD EPYC), summing to 2.9 min.", "PBEsol+U single point, 7 runs (12 atoms, 18 k-points, spin-polarised): 6 to 13 s each on 4 vCPUs (AMD EPYC), summing to 67 s.", "PBEsol+U search for the lowest filling of the orbitals (12 atoms, 18 k-points, spin-polarised, light settings): 31 s on 4 vCPUs (AMD EPYC).", "PBEsol+U single point (12 atoms, 18 k-points, spin-polarised): 15 s on 4 vCPUs (AMD EPYC).", "r²SCAN+U single point with independent-particle optics (12 atoms, 240 k-points, 120-point k-mesh for the optics, 109 bands, k·p interpolation between the k-points, spin-polarised): 52 s on 16 vCPUs (AMD EPYC).", "r²SCAN+U single point with independent-particle optics (12 atoms, 240 k-points, 1 k-point for the optics, 30 empty bands, spin-polarised): 63 s on 16 vCPUs (AMD EPYC).", "Together these used 84 vCPU-minutes."]}}